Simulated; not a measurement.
{"formula": "SrCuCoF6", "space_group": "C2", "property": "piezoelectric response", "method": {"name": "r²SCAN+U (U = 2.3 eV on Co), from the Berry phases and stresses of strained cells, the Born charges and the vibrations at Γ, at 0 K, with those charges from Berry phases, and with the electronic permittivity in HSE06, in its magnetic order", "program": "dft", "known_error": "In our tests of r²SCAN on three crystals like wurtzite, d₃₃ was 2 to 20% from the measured one, and a soft crystal's coefficients, or those whose electrons' and atoms' parts largely cancel, can be much further off; none of those tests was on a magnet."}, "notes": ["Perturbation theory here doesn't take r²SCAN with spin, so the electronic permittivity, on which k² and g rest in part, is HSE06's. In our tests HSE06's electronic permittivity was 5% below the measured one in MnO, and 7 to 25% below PBEsol+U's in four oxides.", "The coefficients are the independent ones of one domain, in Voigt's notation, with x along a and y in the plane of a and b. e is for a held strain, and d for a free crystal. Both change sign in the inverted crystal.", "The remaining notes are on the crystal's structure and ground state.", "r²SCAN+U can choose the wrong magnetic order, or give one to a crystal that really has none."], "caution": "The crystal's structure or ground state is in some doubt; see the notes after the results.", "structure": {"cell": {"a": 5.507, "b": 8.934, "c": 5.215, "beta": 92.59}, "sites": [["Sr", "2a", 0, 0, 0], ["Cu", "2b", 0, 0.3243, 0.5], ["Co", "2b", 0, 0.6647, 0.5], ["F", "4c", 0.1437, 0.4845, 0.7025], ["F", "4c", 0.1693, 0.8066, 0.7412], ["F", "4c", 0.178, 0.1738, 0.6942]], "relaxed_in": "r²SCAN+U (U = 2.3 eV on Co)", "starting_structure": "a calculated one from the Alexandria database"}, "values": {"largest_longitudinal_e_C_per_m2": 0.4, "largest_longitudinal_d_pC_per_N": 9.4, "largest_shear_d_pC_per_N": 20.7, "size_of_hydrostatic_d_pC_per_N": 2.2, "largest_longitudinal_g_mV_m_per_N": 152, "largest_thickness_coupling_k2_percent": 2.5, "largest_shear_thickness_coupling_k2_percent": 6.2, "largest_clamped_film_e31f_C_per_m2": 0.43, "largest_harvesting_figure_GPa": 3.0, "e_C_per_m2": {"e14": 0.07, "e16": -0.17, "e21": -0.06, "e22": -0.4, "e23": -0.09, "e25": -0.04, "e34": -0.02, "e36": -0.19}, "d_pC_per_N": {"d14": -2.0, "d16": -14.3, "d21": 1.8, "d22": -5.7, "d23": 1.7, "d25": -3.9, "d34": -5.3, "d36": -17.7}, "elastic_constants_GPa": {"C11": 103, "C12": 52.9, "C13": 57.6, "C22": 113, "C23": 55.4, "C33": 81.5, "C44": 37.0, "C55": 37.0, "C66": 13.5, "C15": 11.4, "C25": -14.6, "C35": 3.8, "C46": -10.0}}, "ground_state": {"method": "r²SCAN+U", "program": "dft", "energy_above_hull_meV_per_atom": 47, "magnetic_order": "antiferromagnetic"}, "notes_on_the_results": {"notes": ["The longitudinal e is largest in size along b, at −0.40 C/m². Of that, +0.06 comes from the electrons with the atoms held, and −0.46 from the atoms' shifts, to which the vibration at 122 cm⁻¹ (82% F and 16% Sr, by kinetic energy) gives −0.28.", "A plate's most nearly longitudinal thickness vibration has a coupling k² of up to 2.5%, with the plate's normal along (x, y, z) = (0.37, 0.92, 0.15). Along it, the static permittivity with the cell held is 6.4, and the stiffness against stretching is 100 GPa. A shear thickness vibration's k² is up to 6.2%, with the normal along (x, y, z) = (0.95, 0.00, 0.33). Its motion is along (x, y, z) = (0.00, 1.00, 0.00), with an e of 0.19 C/m² in size and a stiffness at zero field of 9.8 GPa. The static permittivity along that normal is 6.5.", "In a film that its substrate holds in the plane, the transverse coefficient e₃₁,f, which is the charge on its faces for a stretch in the plane, is up to 0.43 C/m² in size, with the film's normal along (x, y, z) = (0.80, 0.26, 0.55). With that normal, e₃₁,f is +0.43 C/m² for a stretch along (x, y, z) = (−0.54, 0.71, 0.45), against −0.04 for one across that. Of the +0.43, +0.01 comes from the electrons with the atoms held, and +0.42 from the atoms' shifts, to which the vibration at 87 cm⁻¹ (70% F and 27% Sr, by kinetic energy) gives +0.40. The harvesting figure e₃₁,f²/ε is up to 3.0 GPa, with the normal along (x, y, z) = (0.80, 0.26, 0.54), where the film's relative permittivity is 7.0.", "In size, the largest longitudinal d is 9.4 pC/N, along (x, y, z) = (0.60, 0.68, 0.42). The largest voltage coefficient g of a plate with electrodes on its faces, which is d over the free crystal's permittivity, both along its normal, is 152 mV m/N, along (x, y, z) = (0.61, 0.70, 0.37). The largest shear coefficient of any cut is 20.7 pC/N in size, with the field along (x, y, z) = (0.84, 0.00, 0.54), and the shear in a plane that contains the field. The hydrostatic coefficient, which is the polarisation that an equal pressure on all sides gives, is 2.2 pC/N in size. For a field along the polar axis, in whichever sense gives the larger result, the least of the three principal strain coefficients is −3.7 pC/N.", "A comparison in PBEsol, with a U of 3.32 eV on Co and 7 eV on Cu, on the crystal relaxed again, gave no result. The electrons, or their response, did not reach self-consistency. That relaxation, and any run in PBEsol with phonons or Berry phases, count in this record's times, but not in its values.", "The remaining notes are on the crystal's structure and ground state.", "The crystal's relaxation began in space group P312 with 9 atoms in the primitive cell, and didn't keep that symmetry.", "The crystal has moments on Cu, which has no U, and in our tests on such compounds the gap in r²SCAN+U was typically a third of HSE06's."]}, "run_times": {"this_property": ["r²SCAN+U finite-difference Γ-point phonons with their ground state (18 atoms, 90 k-points, spin-polarised): 88 min on 16 vCPUs (AMD EPYC).", "r²SCAN+U single point with Berry-phase polarisation, 37 runs (18 atoms, spin-polarised): from 25 s (168 k-points) to 2.6 min (245 k-points) on 16 vCPUs, summing to 44 min.", "HSE06 single point (18 atoms, 36 k-points, spin-polarised): 10 min on 16 vCPUs (AMD EPYC).", "HSE06 DFPT permittivity and Born charges with their ground state (18 atoms, 36 k-points, further k-points of its own for the field's response, spin-polarised): 5.0 min on 32 vCPUs (AMD EPYC).", "PBEsol+U single point, 4 runs (18 atoms, spin-polarised): from 11 s (24 k-points, light settings) to 24 s (36 k-points) on 4 vCPUs (AMD EPYC), summing to 65 s.", "PBEsol+U single point (18 atoms, 150 k-points, spin-polarised): 22 s on 16 vCPUs (AMD EPYC).", "PBEsol+U search for the lowest filling of the orbitals, 2 runs (18 atoms, 12 k-points, spin-polarised, light settings): 11 to 40 s each on 4 vCPUs (AMD EPYC).", "PBEsol+U relaxation (18 atoms, 36 k-points, spin-polarised, 6 steps): 19 s on 16 vCPUs (AMD EPYC).", "PBEsol+U single point with band energies, 2 runs (18 atoms, 150 k-points, spin-polarised): 26 s (bands at 40 k-points) and 32 s (bands at 94 k-points) on 16 vCPUs (AMD EPYC).", "PBEsol+U DFPT Γ-point phonons, permittivity and Born charges with their ground state, with its SCF unconverged, 2 runs (18 atoms, 60 k-points, spin-polarised): 79 min to 1.7 h each on 16 vCPUs.", "Together these used 89 vCPU-hours."]}}